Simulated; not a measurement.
{"formula": "UMoO6", "space_group": "P2_1/c", "property": "orbital make-up of the electronic states", "method": {"name": "r²SCAN, with Löwdin's projections of the states", "program": "our DFT code", "known_error": "In our tests on 61 crystals, our DFT code and VASP agreed within 0.05 eV on a centre and 1 point on a share nine times in ten, but another choice of orbitals often changes a share by 10 to 60% of itself, and typically moves a centre by 0.1 eV, or by 0.3 for an early metal's d and 0.7 for a metal's p."}, "notes": ["Our DFT code projects the states on free atoms' orbitals, made orthogonal by Löwdin's method, and our own script averages over energy, so counts and shares are approximate.", "A shell's centre is the mean energy of the middle 80% of its filled states, over all its element's atoms, and its marks are the means around their 10% and 90% points. Its count includes its share of the bonds, so a formally empty shell has one too.", "What a shell has below the lowest energy that is counted, as in the 2s bands of N, O and F, is left out, so its count can be short.", "Energies are from the valence-band top, and states are counted down to −12 eV. A shell may have gaps between its marks, so its centre is a mean and needn't be a level. Weight in a distant band can pull a mark far out, and the centre too.", "In reality the 5f states of U are much changed by spin–orbit coupling and by correlation, which are left out, so their figures are only a rough guide.", "The shares of the highest filled and the lowest empty state are means over any states that are degenerate with them. Those within 0.3 eV can differ, since a flatter band nearby can outweigh that state.", "The rest of the states lies in shells that aren't named, such as most elements' outer s, or in no orbital, as between the atoms. Most metals' empty p shells aren't projected on, so their neighbours' counts and shares take in part of that weight.", "The d shell of U is wide enough to take in part of the neighbours' states, so its weight in the filled states can be too high.", "The remaining notes are on the crystal's structure and ground state.", "Where empty 5f levels set the gap, that in r²SCAN can be far narrower than a hybrid functional's, and we haven't tested it against measurement.", "With spin–orbit coupling a gap in r²SCAN is usually too narrow, so it needn't be nearer the real one than the gap without."], "structure": {"cell": {"a": 7.235, "b": 5.591, "c": 13.608, "beta": 104.83}, "sites": [["U", "4e", 0.1661, 0.179, 0.3515], ["Mo", "4e", 0.2896, 0.5882, 0.6046], ["O", "4e", 0.073, 0.0536, 0.7789], ["O", "4e", 0.1308, 0.6732, 0.1071], ["O", "4e", 0.2017, 0.1036, -0.0004], ["O", "4e", 0.2441, 0.5926, 0.9162], ["O", "4e", 0.3001, 0.075, 0.2163], ["O", "4e", 0.4772, 0.1874, 0.8923]], "relaxed_in": "r²SCAN", "starting_structure": "a calculated one from the Materials Project"}, "values": {"filled_shells": {"U 6d": {"electrons_per_atom": 1.6, "centre_eV": -3.13, "lower_mark_eV": -4.4, "upper_mark_eV": -1.8}, "U 5f": {"electrons_per_atom": 2.6, "centre_eV": -1.64, "lower_mark_eV": -3.3, "upper_mark_eV": -0.2}, "Mo 4d": {"electrons_per_atom": 3.4, "centre_eV": -3.64, "lower_mark_eV": -4.5, "upper_mark_eV": -2.3}, "O 2p": {"electrons_per_atom": 4.6, "centre_eV": -2.04, "lower_mark_eV": -4.0, "upper_mark_eV": -0.4}}, "shares_within_0.3_eV_of_the_valence_band_top_percent": {"O 2p": 80, "U 5f": 14, "the rest": 5}, "shares_within_0.3_eV_of_the_conduction_band_bottom_percent": {"U 5f": 92, "Mo 4d": 3, "O 2p": 3, "U 6d": 1, "the rest": 1}, "shares_of_the_highest_filled_state_percent": {"O 2p": 73, "U 5f": 19, "the rest": 7}, "shares_of_the_lowest_empty_state_percent": {"U 5f": 92, "Mo 4d": 6, "O 2p": 2}}, "ground_state": {"method": "r²SCAN", "program": "our DFT code", "energy_above_hull_meV_per_atom": 0, "magnetic_order": "none"}, "run_times": {"this_property": ["Our DFT code, r²SCAN single point with density of states (32 atoms, 60 k-points, 400-point k-mesh for the density of states): 2.2 min on 16 vCPUs (AMD EPYC)."]}}